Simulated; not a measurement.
{"title": "P in place of As, by its depth in InAs(111)B-2×2", "sort": "surface segregation", "process": "epitaxy on InAs from the vapour, or its doping, pretreatment or contamination", "equation": "P (deep) + As (shallow) → P (shallow) + As (deep)", "surface": "InAs(111)B-2×2: one As trimer and one rest atom in each 2×2 unit. It is clean.", "series": [{"series": "surface segregation, as the crystal changes (dopant: P; its sublattice: anion sites; face: (111)B-2×2; cover: none)", "what_changes": "the crystal", "here": "InAs"}, {"series": "surface segregation, as the face changes (dopant: P; its sublattice: anion sites; crystal: InAs; cover: none)", "what_changes": "the face", "here": "(111)B-2×2"}, {"series": "surface segregation, as the dopant changes (its sublattice: anion sites; crystal: InAs; face: (111)B-2×2; cover: none)", "what_changes": "the dopant", "here": "P"}], "method": {"slab": "The slab has 10 atomic layers, and was built at the bulk's r²SCAN+rVV10 lattice constants. Its lowest two layers are held, as is the underside's ending of H on three dangling bonds in four and AsH₃ on the fourth. The top's reconstruction and cover were chosen, and weren't tested against others. The dopant was relaxed from the lattice's sites. No other form, such as an interstitial, was searched for. For this record DFT relaxed all but the 45 held atoms of the slab's 150 (In₆₀As₇₁PH₁₈), in a periodic cell of 14.90 by 14.90 Å at 60° (1.92 nm²) that is 32.5 Å high.", "dft": "Plane-wave PAW DFT in our DFT code, with a cutoff of 510 eV (around which the plane waves fade out), a 2×2 mesh of k-points shifted from Γ by 0.5 and 0.5 of a step, Gaussian smearing of 0.02 eV and a dipole correction. Structures were converged on r²SCAN+rVV10's own forces, to 0.03 eV/Å unless a doubt says otherwise, by our optimiser, in which a learned potential only chooses the next point. Each energy is then a single point with a search for lower electronic states, magnetic ones included. The values in HSE06-D3(BJ), rev-vdW-DF2, RPBE and ωB97M-V are such single points on r²SCAN+rVV10's structures, and not those methods' own minima or saddles. RPBE has no dispersion term, so can put a state that dispersion binds, as it does a large adsorbed molecule, far too high.", "search": "Each slab was relaxed by DFT from the built lattice, with no search for rebuilt forms, so a lower form may exist."}, "known_errors": ["This sort of step missed our check against measurements. Against 6 measured segregation enthalpies on Si(001) and Ge(001), r²SCAN+rVV10 was off by 0.29 eV on average (53% of their mean size), and too low in 4. On the same structures the error was 0.30 eV (53%) in HSE06-D3(BJ), 0.26 eV (47%) in rev-vdW-DF2, 0.28 eV (51%) in RPBE. Of 9 differences over 0.3 eV between those cases, r²SCAN+rVV10 had the right sign in 8, and was off by 0.39 eV (72%) on average. The references are all one laboratory's, from growth that may not have reached equilibrium, and no compound was checked.", "On our structures, mostly of non-metals, VASP's single points repeated 133 of r²SCAN+rVV10's barriers to 0.008 eV on average (1% of their mean size), and 159 reaction energies to 0.012 eV (1%). A finer k-mesh moved such values by under 0.01 eV on average (under 1%), and by 0.17 eV at most.", "Segregation energies can depend more on the k-mesh than that average, where the dopant gives a carrier. A dopant can also give its carrier to the surface's own states, and its energy then needn't have levelled off by the deep reference's layer.", "Energies are electronic ones, extrapolated to no smearing, with no zero-point, thermal or entropy terms and no spin–orbit coupling. They hold for this slab and coverage, and the slab's size wasn't varied for this case."], "values": [{"quantity": "segregation energy to an adatom's place", "definition": "The neutral slab's energy with the P atom there, less that with it in the fifth atomic layer, so it's negative where the shallower site is favoured. There is one P atom to 192 Å² of the face, so neither state is the dilute bulk's. Where a layer has several such sites, the lowest counts.", "eV": {"r²SCAN+rVV10": 0.14, "HSE06-D3(BJ)": 0.11, "rev-vdW-DF2": 0.17, "RPBE": 0.2, "ωB97M-V": 0.12}, "agreement": "The slab's 4 methods with dispersion agree on the sign, and span 0.06 eV, or 43% of r²SCAN+rVV10's value. RPBE, without dispersion, has the same sign as r²SCAN+rVV10."}, {"quantity": "segregation energy to the top atomic layer (a site that bears an adatom)", "definition": "As for the value before, at this site.", "eV": {"r²SCAN+rVV10": 0.02, "HSE06-D3(BJ)": 0.01, "rev-vdW-DF2": 0.02, "RPBE": 0.01, "ωB97M-V": 0.03}, "agreement": "The slab's 4 methods with dispersion agree on the sign, and span 0.02 eV."}, {"quantity": "segregation energy to the top atomic layer (a threefold site)", "definition": "As for the value before, at this site.", "eV": {"r²SCAN+rVV10": 0.17, "HSE06-D3(BJ)": 0.17, "rev-vdW-DF2": 0.19, "RPBE": 0.17, "ωB97M-V": 0.17}, "agreement": "The slab's 4 methods with dispersion agree on the sign, and span 0.02 eV, or 12% of r²SCAN+rVV10's value. RPBE, without dispersion, has the same sign as r²SCAN+rVV10."}, {"quantity": "segregation energy to the third atomic layer", "definition": "As for the value before, at this site.", "eV": {"r²SCAN+rVV10": -0.07, "HSE06-D3(BJ)": -0.07, "rev-vdW-DF2": -0.06, "RPBE": -0.07, "ωB97M-V": -0.07}, "agreement": "The slab's 4 methods with dispersion agree on the sign, and span 0.01 eV. RPBE, without dispersion, has the same sign as r²SCAN+rVV10."}], "states": {"about": "All of these are r²SCAN+rVV10's, unless a key names another method. An atom's number is its place in the cell, and a bonded neighbour is any atom within about 1.3 times the sum of the covalent radii, which at a saddle can be a mere contact. Bader's charges are left out where their basins were doubtful, and on a slab with covalent bonds between like atoms, where their signs can mislead. Löwdin's are on another scale, and are too positive by the electrons that their orbitals miss, as their mean shows. A slab's gap and edges are those of the whole thin slab at its k-points, surface states and underside included, so they aren't the material's own. Those points omit Γ, so they can overstate even the slab's gap, and serve only to compare states. The dipole is the whole cell's, and is positive where its positive end is on top.", "each": [{"state": "P in an adatom's place", "formula": "In₆₀As₇₁PH₁₈", "forms_relaxed_by_dft": 1, "bonded_neighbours_Å": {"P147": "As7 2.33, As146 2.37, As145 2.37"}, "loewdin_charges_e": {"P147": 0.03, "mean of all atoms": 0.02}, "gap_eV": {"r²SCAN+rVV10": 1.22, "HSE06-D3(BJ)": 1.5}, "band_edges_from_the_vacuum_eV": {"r²SCAN+rVV10": {"highest_filled": -5.42, "lowest_empty": -4.2}, "HSE06-D3(BJ)": {"highest_filled": -5.58, "lowest_empty": -4.07}}, "dipole_e_Å": -1.66, "positions_Å": "As7 8.77 6.31 23.87; As145 9.14 3.18 26.13; As146 11.30 4.42 26.13; P147 9.22 5.54 26.03"}, {"state": "P in the top atomic layer (a site that bears an adatom)", "formula": "In₆₀As₇₁PH₁₈", "forms_relaxed_by_dft": 1, "bonded_neighbours_Å": {"P7": "As147 2.33, In18 2.57, In19 2.65, In21 2.65"}, "loewdin_charges_e": {"P7": -0.16, "mean of all atoms": 0.02}, "gap_eV": {"r²SCAN+rVV10": 1.22, "HSE06-D3(BJ)": 1.51}, "band_edges_from_the_vacuum_eV": {"r²SCAN+rVV10": {"highest_filled": -5.38, "lowest_empty": -4.16}, "HSE06-D3(BJ)": {"highest_filled": -5.53, "lowest_empty": -4.03}}, "dipole_e_Å": -1.62, "positions_Å": "P7 8.77 6.32 23.85; In18 9.91 4.34 22.68; In19 6.17 6.26 23.36; In21 10.12 8.54 23.35; As147 9.16 5.63 26.04"}, {"state": "P in the top atomic layer (a threefold site)", "formula": "In₆₀As₇₁PH₁₈", "forms_relaxed_by_dft": 1, "bonded_neighbours_Å": {"P5": "In15 2.52, In19 2.52, In17 2.52"}, "loewdin_charges_e": {"P5": -0.31, "mean of all atoms": 0.02}, "gap_eV": {"r²SCAN+rVV10": 1.22, "HSE06-D3(BJ)": 1.5}, "band_edges_from_the_vacuum_eV": {"r²SCAN+rVV10": {"highest_filled": -5.39, "lowest_empty": -4.17}, "HSE06-D3(BJ)": {"highest_filled": -5.55, "lowest_empty": -4.05}}, "dipole_e_Å": -1.63, "positions_Å": "P5 4.96 4.30 24.54; In15 6.09 2.37 23.36; In17 2.74 4.30 23.35; In19 6.08 6.24 23.36"}, {"state": "P in the third atomic layer", "formula": "In₆₀As₇₁PH₁₈", "forms_relaxed_by_dft": 2, "bonded_neighbours_Å": {"P30": "In18 2.47, In40 2.56, In44 2.56, In41 2.56"}, "loewdin_charges_e": {"P30": -0.27, "mean of all atoms": 0.02}, "gap_eV": {"r²SCAN+rVV10": 1.23, "HSE06-D3(BJ)": 1.51}, "band_edges_from_the_vacuum_eV": {"r²SCAN+rVV10": {"highest_filled": -5.39, "lowest_empty": -4.16}, "HSE06-D3(BJ)": {"highest_filled": -5.54, "lowest_empty": -4.03}}, "dipole_e_Å": -1.62, "positions_Å": "In18 9.93 4.30 22.66; P30 9.93 4.30 20.18; In40 11.19 2.13 19.65; In41 7.42 4.30 19.66; In44 11.19 6.47 19.65"}, {"state": "P in the fifth atomic layer", "formula": "In₆₀As₇₁PH₁₈", "forms_relaxed_by_dft": 2, "bonded_neighbours_Å": {"P53": "In65 2.56, In41 2.56, In64 2.57, In67 2.57"}, "loewdin_charges_e": {"P53": -0.27, "mean of all atoms": 0.02}, "gap_eV": {"r²SCAN+rVV10": 1.23, "HSE06-D3(BJ)": 1.52}, "band_edges_from_the_vacuum_eV": {"r²SCAN+rVV10": {"highest_filled": -5.39, "lowest_empty": -4.16}, "HSE06-D3(BJ)": {"highest_filled": -5.55, "lowest_empty": -4.03}}, "dipole_e_Å": -1.62, "positions_Å": "In41 7.36 4.30 19.58; P53 7.41 4.30 17.01; In64 8.66 2.19 16.23; In65 5.03 4.30 16.09; In67 8.66 6.41 16.23"}]}, "run_times": ["r²SCAN+rVV10 relaxation in our DFT code, with the learned potential PET-MAD choosing the steps, 7 runs (150 atoms): 146 to 204 s each on 32 vCPUs (AMD EPYC, Intel Xeon).", "r²SCAN+rVV10 single point in our DFT code, with a search for lower electronic states, 7 runs (150 atoms): 205 to 315 s each on 32 vCPUs (AMD EPYC).", "rev-vdW-DF2 single point in our DFT code, with a search for lower electronic states, 5 runs (150 atoms): 141 to 222 s each on 32 vCPUs (AMD EPYC, Intel Xeon).", "RPBE single point in our DFT code, with a search for lower electronic states, 5 runs (150 atoms): 129 to 299 s each on 32 vCPUs (AMD EPYC, Intel Xeon).", "HSE06-D3(BJ) single point in our DFT code, with a search for lower electronic states, 5 runs (150 atoms): 68 to 71 s each on one H100.", "ωB97M-V single point in our DFT code, with a search for lower electronic states, 5 runs (150 atoms): 235 to 241 s each on one H100."]}